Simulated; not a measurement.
{"formula": "Y4GaI5", "space_group": "C2/m", "property": "Bader charges", "method": {"name": "r²SCAN+rVV10, with Bader's analysis of the density", "program": "our DFT code", "known_error": "In our tests on over 100 crystals, our DFT code's and VASP's mean charges of an element differed by 0.01 e in the median, and by about 0.3 e at most, in perchlorates, where our DFT code's match a calculation with all the electrons."}, "notes": ["Sites are numbered by element in the order of the structure's list, and are given only where an element's atoms differ by 0.05 e or more.", "A Bader charge is not an oxidation state: in a salt it's usually smaller, and in an alloy it also counts how the atoms share the space.", "Our own script averages the atoms' charges, and gives any maximum of the density on a bond between two like atoms of a non-metal or metalloid to those atoms.", "Electrons between the atoms, as in an electride, count as an atom's unless the density has a maximum there.", "The values leave out spin–orbit coupling."], "structure": {"cell": {"a": 18.887, "b": 4.201, "c": 8.666, "beta": 102.89}, "sites": [["Y", "4i", 0.1488, 0, 0.0763], ["Y", "4i", 0.4992, 0, 0.7839], ["Ga", "2a", 0, 0, 0], ["I", "2c", 0, 0, 0.5], ["I", "4i", 0.3273, 0, 0.1757], ["I", "4i", 0.3305, 0, 0.6561]], "relaxed_in": "r²SCAN+rVV10", "starting_structure": "a calculated one from the Alexandria database"}, "values": {"mean_charges_e": {"Y": 1.62, "Ga": -2.49, "I": -0.8}, "charges_of_unlike_sites_e": {"I1": -0.82, "I2": -0.82, "I3": -0.76}, "mean_basin_volumes_Å3": {"Y": 17.8, "Ga": 36.2, "I": 45.4}}, "ground_state": {"method": "r²SCAN+rVV10", "program": "our DFT code", "energy_above_hull_meV_per_atom": 4, "magnetic_order": "none"}, "run_times": {"this_property": ["Our DFT code, r²SCAN+rVV10 single point with Bader charges (10 atoms, 288 k-points): 24 s on 16 vCPUs (Intel Xeon)."]}}